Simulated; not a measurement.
{"formula": "C6H4N3NaO3S", "space_group": "P2_1/c", "property": "band gap under pressure", "method": {"name": "r²SCAN+rVV10, from cells of slightly less and more volume with the shape and atoms relaxed, at 0 K", "program": "dft", "known_error": "In our tests of r²SCAN on nine mostly stiff crystals without moments, the gap's dE/d ln V was on average 1.0 eV from the measured one and its dE/dP 7 meV per GPa, though a soft crystal's error per GPa can be many times that."}, "notes": ["Its molecules, chains or layers are only weakly bound to one another, so the modulus, and any slope per GPa, is rough.", "The remaining notes are on the crystal's structure and ground state.", "The gap in r²SCAN+rVV10 is typically 20 to 30% too narrow, by our tests."], "structure": {"cell": {"a": 17.652, "b": 8.207, "c": 5.813, "beta": 92.23}, "sites": [["Na", "4e", 0.0185, 0.1866, 0.1328], ["C", "4e", 0.1957, 0.5036, 0.2415], ["C", "4e", 0.2117, 0.586, 0.4475], ["C", "4e", 0.2521, 0.0822, 0.6322], ["C", "4e", 0.2847, 0.5842, 0.5437], ["C", "4e", 0.3253, 0.0851, 0.7291], ["C", "4e", 0.3415, 0.0018, 0.9347], ["O", "4e", 0.0539, 0.0558, 0.8113], ["O", "4e", 0.0804, 0.672, 0.0696], ["O", "4e", 0.1005, 0.1067, 0.4308], ["N", "4e", 0.4166, 0.0126, 0.0247], ["N", "4e", 0.4336, 0.5685, 0.6971], ["N", "4e", 0.4567, 0.6371, 0.8533], ["H", "4e", 0.1673, 0.651, 0.5323], ["H", "4e", 0.2385, 0.1472, 0.4738], ["H", "4e", 0.297, 0.6482, 0.7043], ["H", "4e", 0.3701, 0.1518, 0.6483], ["S", "4e", 0.1015, 0.5042, 0.1267]], "relaxed_in": "r²SCAN+rVV10", "starting_structure": "a measured one from the Crystallography Open Database"}, "values": {"gap_slope_with_pressure_meV_per_GPa": -106, "gap_slope_with_log_volume_eV": 1.29, "least_direct_gap_slope_with_log_volume_eV": 1.23, "hydrostatic_bulk_modulus_GPa": 12.2}, "ground_state": {"method": "r²SCAN+rVV10", "program": "dft", "energy_above_hull_meV_per_atom": 307, "band_gap_eV": 3.55, "magnetic_order": "none"}, "notes_on_the_results": {"notes": ["With 2% less and more volume (steps of 0.02 in ln V), and the shape and atoms relaxed, the pressure changes by +0.26 and −0.23 GPa, which is a bulk modulus of 12.2 GPa. Each 1% of volume changes a by 0.31%, b by 0.16% and c by 0.55%, and the angles too.", "The r²SCAN+rVV10 gap changes by −27 meV when squeezed and by +25 meV when stretched, so dE/d ln V is 1.29 eV and dE/dP is −106.2 meV per GPa.", "The least direct gap changes by −26 meV when squeezed and by +23 meV when stretched, so its dE/d ln V is 1.23 eV and its dE/dP is −100.9 meV per GPa."]}, "run_times": {"this_property": ["r²SCAN+rVV10 relaxation in a fixed cell, 9 runs (72 atoms, 56 k-points): from 17 s (1 step) to 2.3 min (9 steps) on 16 vCPUs, summing to 12 min.", "r²SCAN+rVV10 single point with band energies, 3 runs (72 atoms, 12 k-points, bands at 32 k-points): 16 to 19 s each on 16 vCPUs, summing to 52 s.", "Together these used 3.3 vCPU-hours."]}}